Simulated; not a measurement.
{"formula": "La3Ni2Ge7", "space_group": "Cmmm", "property": "Bader charges", "method": {"name": "r²SCAN, with Bader's analysis of the density", "program": "our DFT code", "known_error": "In our tests on over 100 crystals, our DFT code's and VASP's mean charges of an element differed by 0.01 e in the median, and by about 0.3 e at most, in perchlorates, where our DFT code's match a calculation with all the electrons."}, "notes": ["Sites are numbered by element in the order of the structure's list, and are given only where an element's atoms differ by 0.05 e or more.", "A Bader charge is not an oxidation state: in a salt it's usually smaller, and in an alloy it also counts how the atoms share the space.", "Our own script averages the atoms' charges, and gives any maximum of the density on a bond between two like atoms of a non-metal or metalloid to those atoms.", "Electrons between the atoms, as in an electride, count as an atom's unless the density has a maximum there."], "values": {"mean_charges_e": {"La": 1.46, "Ni": -0.42, "Ge": -0.5}, "charges_of_unlike_sites_e": {"La1": 1.41, "La2": 1.48, "Ge1": -0.41, "Ge2": -0.82, "Ge3": -0.36, "Ge4": -0.38}, "mean_basin_volumes_Å3": {"La": 21.3, "Ni": 14.4, "Ge": 21.2}}, "structure": {"cell": {"a": 4.282, "b": 25.874, "c": 4.357}, "sites": [["La", "2a", 0, 0, 0], ["La", "4j", 0, 0.3164, 0.5], ["Ni", "4i", 0, 0.1284, 0], ["Ge", "2c", 0.5, 0, 0.5], ["Ge", "4i", 0, 0.221, 0], ["Ge", "4i", 0, 0.4109, 0], ["Ge", "4j", 0, 0.0889, 0.5]], "relaxed_in": "r²SCAN", "starting_structure": "a calculated one from the Alexandria database"}, "ground_state": {"method": "r²SCAN", "program": "our DFT code", "energy_above_hull_meV_per_atom": 49, "magnetic_order": "none"}, "run_times": {"this_property": ["Our DFT code, r²SCAN single point with Bader charges (12 atoms, 480 k-points): 18 s on 16 vCPUs (AMD EPYC)."]}}